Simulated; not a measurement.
{"formula": "SnGeO4", "space_group": "Cmmm", "property": "phonon spectrum", "method": {"name": "harmonic phonons by finite displacements in r²SCAN", "program": "The DFT code for the forces and phonopy 4.13 for the dynamical matrices, with our own scripts for the force constants, their interpolation and the sums", "known_error": "In our tests of r²SCAN on insulators without moments, the highest optical frequency at Γ, without any longitudinal shift, was typically 1.3% from the measured one (91 crystals) and the entropy at 298 K 1.2% (62), with nine in ten within about 6 and 4%, but one soft polar mode was 30% too low. Those tests had phonopy's usual interpolation, and not this one, which hasn't been tested against measurement. It's least sure for the softest sound waves, which it can make too stiff or too soft, and so for the displacements, above all in layers, chains or molecules."}, "notes": ["The force constants are from frozen waves at 8 distinct wavevectors, on a superlattice that is at least 11 Å across.", "The LO–TO splitting is from Born charges and ε∞ found by perturbation theory with r²SCAN.", "The optical frequencies at Γ are without the shift of the longitudinal modes.", "The sums over the modes are given whether or not the crystal survives to each temperature, and leave out anharmonicity and thermal expansion.", "An instability between the calculated wavevectors could be missed, as could a weak one to a uniform strain.", "The Debye temperature is that of a Debye spectrum with the same mean frequency, and can lie far from the usual one, which rests on the sound waves.", "Wavevectors q are in the reciprocal axes of the conventional cell.", "The values leave out spin–orbit coupling.", "The remaining notes are on the crystal's structure and ground state.", "The gap of an oxide of Zn, Cd, In or tetravalent Sn in r²SCAN is often half the real one."], "values": {"has_imaginary_modes": false, "highest_frequency_cm-1": 822, "optical_frequencies_at_gamma_cm-1": [133, 172, 246, 282, 326, 362, 402, 418, 423, 541, 581, 608, 655, 658, 808], "highest_longitudinal_frequency_at_gamma_cm-1": 821, "frequencies_at_zone_boundary_cm-1": {"q = (1, 0, 1/2)": [103, 160, 186, 217, 259, 287, 307, 323, 334, 364, 468, 541, 542, 584, 618, 649, 760, 765], "q = (1, 0, 0)": [103, 105, 121, 160, 245, 250, 275, 334, 390, 411, 431, 451, 545, 586, 591, 661, 779, 800], "q = (1/2, 1/2, 0)": [127, 136, 167, 190, 211, 238, 239, 316, 398, 402, 410, 426, 565, 585, 602, 650, 801, 808], "q = (1/2, 1/2, 1/2)": [128, 153, 170, 210, 253, 268, 318, 319, 373, 374, 460, 506, 525, 628, 672, 678, 741, 754], "q = (0, 0, 1/2)": [129, 166, 175, 270, 278, 295, 326, 330, 338, 343, 509, 545, 577, 622, 638, 676, 740, 742]}, "dispersion_cm-1": {"(ζ, 0, 0)": {"ζ = 0": [0, 0, 0, 133, 172, 246, 308, 326, 402, 418, 423, 453, 541, 581, 608, 655, 808, 821], "ζ = 1/4*": [39, 63, 108, 153, 165, 249, 287, 327, 404, 416, 417, 448, 549, 583, 603, 652, 805, 822], "ζ = 1/2*": [75, 116, 149, 193, 198, 231, 255, 328, 404, 408, 420, 437, 562, 588, 589, 651, 800, 815], "ζ = 3/4*": [98, 129, 149, 150, 226, 258, 259, 331, 393, 410, 431, 438, 557, 584, 591, 656, 789, 804], "ζ = 1": [103, 105, 121, 160, 245, 250, 275, 334, 390, 411, 431, 451, 545, 586, 591, 661, 779, 800]}, "(0, ζ, 0)": {"ζ = 0": [0, 0, 0, 133, 172, 282, 323, 359, 362, 402, 418, 423, 541, 608, 655, 658, 743, 808], "ζ = 1/4*": [38, 45, 105, 151, 169, 284, 300, 359, 361, 398, 423, 428, 542, 605, 639, 659, 752, 810], "ζ = 1/2*": [72, 84, 163, 187, 189, 243, 286, 349, 366, 401, 425, 442, 543, 597, 612, 660, 767, 809], "ζ = 3/4*": [95, 111, 153, 160, 226, 242, 282, 338, 379, 408, 429, 449, 545, 590, 596, 661, 777, 803], "ζ = 1": [103, 105, 121, 160, 245, 250, 275, 334, 390, 411, 431, 451, 545, 586, 591, 661, 779, 800]}, "(0, 0, ζ)": {"ζ = 0": [0, 0, 0, 133, 176, 246, 282, 326, 362, 402, 423, 541, 576, 581, 655, 658, 718, 808], "ζ = 1/8*": [49, 67, 116, 154, 209, 249, 274, 307, 357, 417, 425, 559, 575, 577, 653, 659, 715, 804], "ζ = 1/4*": [93, 117, 202, 218, 259, 263, 266, 274, 344, 397, 466, 561, 577, 597, 640, 671, 708, 792], "ζ = 3/8*": [130, 132, 217, 258, 266, 272, 294, 326, 333, 366, 498, 550, 577, 624, 629, 679, 713, 770], "ζ = 1/2": [129, 166, 175, 270, 278, 295, 326, 330, 338, 343, 509, 545, 577, 622, 638, 676, 740, 742]}}, "density_of_states": {"bin_width_cm-1": 50, "percent_of_modes": [0, 1, 8, 8, 9, 10, 10, 6, 4, 6, 5, 7, 7, 7, 2, 7, 2]}, "mean_frequency_cm-1": 412, "mean_frequency_by_element_cm-1": {"Sn": 223, "Ge": 268, "O": 495}, "debye_temperature_of_the_mean_frequency_K": 790, "widest_gap_cm-1": 0, "zero_point_energy_meV_per_atom": 76.6, "vibrational_free_energy_meV_per_atom": {"50 K": 76, "100 K": 76, "200 K": 69, "298 K": 56, "600 K": -18, "1000 K": -170}, "vibrational_entropy_J_per_K_mol_atoms": {"50 K": 0.6, "100 K": 3.0, "200 K": 9.6, "298 K": 15.9, "600 K": 30.3, "1000 K": 42.3}, "isochoric_heat_capacity_J_per_K_mol_atoms": {"50 K": 1.6, "100 K": 6.0, "200 K": 13.4, "298 K": 17.8, "600 K": 22.6, "1000 K": 24.1}, "isochoric_specific_heat_at_298_K_J_per_g_K": 0.418, "mean_on_site_force_constant_N_per_m": {"Sn": 470, "Ge": 369, "O": 265}, "rms_displacement_along_one_axis_at_298_K_Å": {"Sn": 0.052, "Ge": 0.054, "O": 0.069}, "rms_displacement_along_one_axis_at_0_K_Å": {"Sn": 0.029, "Ge": 0.033, "O": 0.051}, "rms_displacement_by_axis_at_298_K_Å": {"Sn": {"a": 0.056, "b": 0.054, "c": 0.044}, "Ge": {"a": 0.05, "b": 0.059, "c": 0.051}, "O": {"a": 0.069, "b": 0.076, "c": 0.06}}}, "structure": {"cell": {"a": 6.428, "b": 6.545, "c": 3.043}, "sites": [["Sn", "2a", 0, 0, 0], ["Ge", "2c", 0.5, 0, 0.5], ["O", "4h", 0.2084, 0, 0.5], ["O", "4i", 0, 0.3166, 0]], "relaxed_in": "r²SCAN", "starting_structure": "a calculated one from the Open Quantum Materials Database"}, "ground_state": {"method": "r²SCAN", "program": "dft", "energy_above_hull_meV_per_atom": 51, "magnetic_order": "none"}, "notes_on_the_results": {"notes": ["For the interpolation, each force constant, apart from the dipoles' part, which is summed by Ewald's method, is shared among its pair's periodic images, with weights that fall as the seventh power of their distance, and the shares are then adjusted to meet Born and Huang's conditions of rotational invariance and zero stress. That leaves the modes at the superlattice's own wavevectors as they were calculated.", "The zone's boundary is listed only where a wave doubles the cell. The softest mode there has 83% of its kinetic energy on Sn and 17% on O, and moves the atoms mostly along a. Sn moves furthest.", "The spectrum has no gap wider than 6 cm⁻¹.", "The dispersion's lines are in the reciprocal axes of the conventional cell, and run from Γ up to the wave that doubles the primitive cell. A point with * is interpolated, which is least sure for the lowest branches, and can make a real mode imaginary, or an imaginary one real. At ζ = 0 the longitudinal modes have their shift for that direction."]}, "run_times": {"this_property": ["r²SCAN single point, 9 runs (6 atoms, 432 k-points): 9 to 16 s each on 4 vCPUs (AMD EPYC), summing to 2.1 min.", "r²SCAN single point, 35 runs: from 8 s (12 atoms, 216 k-points) to 18 s (24 atoms, 108 k-points) on 16 vCPUs (AMD EPYC), summing to 6.6 min.", "r²SCAN DFPT permittivity and Born charges with their ground state (6 atoms, 216 k-points, further k-points of its own for the field's response): 43 s on 4 vCPUs (Intel Xeon 6975P-C).", "phonopy, phonon spectrum and thermal properties from given force constants (6 atoms): 3 s on 4 vCPUs (Intel Xeon).", "phonopy, phonon spectrum and thermal properties from given force constants (6 atoms): 6 s on 1 vCPU (Intel Xeon).", "phonopy, phonon density of states from given force constants (6 atoms): 2 s on 1 vCPU (Intel Xeon).", "phonopy, phonon dispersion from given force constants (6 atoms): 1 s on 1 vCPU (Intel Xeon).", "Together these used 2.0 vCPU-hours."]}}